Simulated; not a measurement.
{"formula": "YSc3P4", "space_group": "Cmmm", "property": "relaxed structure and formation energy", "method": {"name": "r²SCAN", "program": "dft", "known_error": "On compounds other than oxides and halides in our tests, it missed measured formation enthalpies by 0.06 eV per atom and volumes by 1.6% on average. Its competing phases and elements may have used any of our builds. Put on one zero, their energies agreed within 0.13 meV per atom in nine of ten, but about one magnetic run in fifty ended in another state."}, "notes": ["A learned potential took the relaxation's first steps, and DFT finished it. No distortion of lower symmetry was looked for, except any that an order of spins or orbitals brings, so the crystal may be unstable against one.", "The hull is built from a list of measured and predicted phases of these elements, in the same method. Most of those were relaxed by a learned potential and then loosely by DFT, which in a few left the potential's cell as it was.", "In our tests the cohesive energies of 22 transition metals missed by 0.4 eV per atom on average, and a compound carries its elements' errors in proportion.", "The states at the Fermi level are averaged over about 0.1 eV.", "A label such as Sc1 counts that element's sites, in the structure's order.", "Our list of phases has no other structure of this formula, so none was compared."], "structure": {"cell": {"a": 7.653, "b": 10.831, "c": 3.831}, "sites": [["Y", "2a", 0, 0, 0], ["Sc", "2b", 0.5, 0, 0], ["Sc", "4f", 0.25, 0.25, 0.5], ["P", "4h", 0.2606, 0, 0.5], ["P", "4i", 0, 0.2553, 0]], "relaxed_in": "r²SCAN", "before_relaxation": {"source": "a calculated one from the Alexandria database", "space_group": "Cmmm", "cell": {"a": 7.644, "b": 10.814, "c": 3.828}, "sites": [["Y", "2a", 0, 0, 0], ["Sc", "2b", 0.5, 0, 0], ["Sc", "4f", 0.25, 0.25, 0.5], ["P", "4h", 0.2609, 0, 0.5], ["P", "4i", 0, 0.2554, 0]]}}, "values": {"formation_energy_eV_per_atom": -1.713, "energy_above_hull_meV_per_atom": 24, "cohesive_energy_eV_per_atom": 5.43, "band_gap_eV": 0.0, "states_at_fermi_level_per_eV_per_atom": 0.1, "unenhanced_sommerfeld_coefficient_mJ_per_K2_per_mol_of_atoms": 0.23, "density_g_per_cm3": 3.64, "volume_Å3_per_atom": 19.85, "magnetic_order": "none", "dimensions_of_bonding": 3, "is_polar": false, "nearest_neighbours_Å": {"Sc–P": 2.65, "Y–P": 2.76}, "neighbours": {"Y": "6 P (2 at 2.76 and 4 at 2.77 Å) [YP₆ octahedron]", "Sc1": "6 P at 2.65 Å [ScP₆ octahedron]", "Sc2": "6 P at 2.71 Å [ScP₆ octahedron]", "P1": "4 Sc (2 at 2.65 and 2 at 2.71 Å) and 2 Y at 2.77 Å", "P2": "5 Sc (1 at 2.65 and 4 at 2.71 Å) and 1 Y at 2.76 Å"}, "shortest_distances_of_other_pairs_Å": {"Y–Sc": 3.83, "Sc–Sc": 3.83, "Y–Y": 3.83}, "lowest_mixture_of_other_formulas": [{"formula": "ScP", "space_group": "Fm-3m", "share_of_atoms": 0.75, "formation_energy_eV_per_atom": -1.693, "structure_is_from": "the Materials Project"}, {"formula": "YP", "space_group": "Fm-3m", "share_of_atoms": 0.25, "formation_energy_eV_per_atom": -1.872, "structure_is_from": "the Materials Project"}], "energy_above_that_mixture_meV_per_atom": 24}, "notes_on_the_results": {"notes": ["Through its 6 P, Y shares edges with 2 Y and 10 Sc, and corners with 6 Sc. Through its 6 P, Sc1 shares edges with 2 Y and 10 Sc, and corners with 6 Y. Through its 6 P, Sc2 shares edges with 4 Y and 8 Sc, and corners with 6 Sc (Sc–P–Sc 177 to 178°).", "The formation energy is relative to hcp Y (ferromagnetic in r²SCAN, unlike the real metal; the moments lower that metal by about 40 meV per Y atom), hcp Sc (ferromagnetic in r²SCAN, unlike the real metal; the moments lower that metal by about 40 meV per Sc atom) and black P (measured enthalpies usually start from red P or else from white P, which lies higher).", "No lower state came from starting with parallel spins.", "Its electrons could fill whole bands, but these overlap the next by at least 0.99 eV."]}, "run_times": {"relaxation_and_ground_state": ["The learned potential PET-MAD, first guess at the structure, which DFT may not use (8 atoms): 12 s on 4 vCPUs (AMD EPYC).", "r²SCAN single point, 5 runs (8 atoms): from 8 s (224 k-points, light settings) to 13 s (224 k-points, spin-polarised, light settings) on 4 vCPUs (AMD EPYC), summing to 51 s.", "r²SCAN relaxation (8 atoms, 240 k-points, 4 steps): 8 s on 16 vCPUs (AMD EPYC).", "r²SCAN single point with band energies (8 atoms, 250 k-points, bands at 246 k-points): 8 s on 16 vCPUs (AMD EPYC).", "Together these used 8.5 vCPU-minutes."]}}